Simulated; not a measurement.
{"what": "Modifying a surface, as before an etch: added I, on bare Cu(111)", "coverage": "3 I atoms in the cell, which is 4.6 per nm², or 1/4 for each (1×1) cell of the unreconstructed face", "series": "The coverage changes, through 1, 3, 4, 6 and 9 in the cell.", "method": "Plane-wave PAW DFT in our DFT code, with a smooth cutoff centred on 570 eV, a shifted 4×4 mesh, a dipole correction, and Gaussian smearing of 0.2 eV, extrapolated to zero. Slabs and gases were relaxed in r²SCAN+rVV10. RPBE and rev-vdW-DF2 are single points on the r²SCAN+rVV10 structures and lattice, and of those only rev-vdW-DF2 has dispersion. The cell keeps the untreated lattice, so a modified layer can be strained. Energies have no zero-point, thermal or spin–orbit terms, and none is a barrier. Each slab's energy had a search for lower electronic states, spin-polarised ones included. Each gas is the lowest of a few shapes, in each functional's own lowest spin, which needn't be the measured ground state.", "starting_surface": "Cu₆₀, over 65.9 Å². The slab was cut from the bulk crystal, with 5 atomic layers. The lowest 2 are held at the bulk's places.", "search": "Basin hopping with short anneals, on the learned potentials PET-MAD-XS and PET-MAD-S (1.6), which have no spin, tried 9,350 structures, with the added atoms on the surface, in its bonds and beneath it. The lowest structures with other added elements were also tried here, first on a learned potential. The surface's own atoms could move, but none was added or lost. A structure didn't count if a molecule had come off, if two like added atoms had bonded, if one lay among the held atoms, or if it stood over 6 Å above the starting top. DFT calculated 11 of them and relaxed 7, with PET-MAD-S choosing the optimiser's steps. DFT ranked them without spin, apart from the few that had a search for lower states. The lowest in this cell needn't be the real surface's form, nor one that it can reach.", "known_errors": "This kind's check against measurements passed for structures, and missed for energies and levels. In r²SCAN+rVV10, 25 bond lengths of adatoms on metals, Si and Ge were off by a mean 1.3% (0.03 Å), and the commonest site was right in all 30 layers, though for I on Ni(100) the lowest structure was a rebuilt one, and not the measured overlayer. It overbound H, O, Cl and I on metals by a mean 12% of the bond to the free atom (0.41 eV in 14 cases, against a mark of 8%), and by 28% in the four with a halogen. On those 14, rev-vdW-DF2 erred by 12% and RPBE by 5%. They take the lowest calculated coverage, which can be below the measured one. In r²SCAN+rVV10, eight changes of a work function, ionisation energy or electron affinity were off by a mean 38% (0.51 eV, against a mark of 25%), and 11 of 12 measured signs were right. The largest error was 87% (2.6 eV), for O on diamond, where the search found a rebuilt layer that the real surface needn't have. Against nine measured enthalpies of reactions among main-group gases, the bare electronic energies were off by a mean 2% (0.16 eV) in r²SCAN+rVV10, 8% in RPBE, 5% in rev-vdW-DF2 and 2% in HSE06. Against four of tungsten's fluorides, which also lack spin–orbit coupling, r²SCAN+rVV10 overbound by a mean 7% (0.9 eV). Removal energies haven't been checked against measurements, and aren't etch rates. They can jump by several eV between coverages, with how well the hole heals. Of about 1,600 whose remaining atoms another calculation also reached, a fifth were over 10% lower with the rest in its lowest known form. RPBE's removal energies can be far below the others'. In one test each on Si, TiN and HfO₂, relaxing the slabs in RPBE at its own volume raised them by 1, 5 and 19% (up to 0.65 eV), which closed under a fifth of that difference. A second search, twice as hard and from another seed, ended over 0.05 eV a cell above or below the first in 3 of 78 plain overlayers, and in 33 of 76 rebuilt layers. Those 33 differed by a median 3% of the mean reaction energy (0.04 eV), and four by over 10%. On the same structures and one k-point, VASP differed from our DFT code by a mean 0.7% in both 173 reaction energies (0.01 eV) and 100 removal energies (0.03 eV).", "lowest_structure_in_r²SCAN+rVV10": "The added atoms lie on the surface, and break none of its back bonds.", "reaction_energies_eV (negative is downhill)": [{"reaction": "1/2 I₂(g) → I(surface)", "mean_from_the_starting_surface": {"r²SCAN+rVV10": -2.07, "RPBE": -1.15, "rev-vdW-DF2": -1.73}, "methods_on_its_sign": "they agree", "mean_from_1_to_3_in_the_cell": {"r²SCAN+rVV10": -2.08, "RPBE": -1.13, "rev-vdW-DF2": -1.74}}, {"reaction": "I(g) → I(surface)", "mean_from_the_starting_surface": {"r²SCAN+rVV10": -3.12, "RPBE": -2.14, "rev-vdW-DF2": -2.84}, "methods_on_its_sign": "they agree"}, {"reaction": "HI(g) → I(surface) + 1/2 H₂(g)", "mean_from_the_starting_surface": {"r²SCAN+rVV10": -2.02, "RPBE": -1.11, "rev-vdW-DF2": -1.72}, "methods_on_its_sign": "they agree"}], "taking_off_an_atom": {"about": "The energy to take one atom of the surface into the gas, alone or with ligands from within 5 Å. PET-MAD-S ranked up to 12 unlike atoms that have enough within that reach, mostly with only their own and the nearest others, and DFT relaxed what the easiest of those left behind. That had no further search, so each value is an upper bound on its reaction's energy in this cell. A lone atom was taken from a modified site. Bonds and moves are net changes, since a like atom can drop into the hole. Only these products were tried.", "from_this_surface": [{"leaves_as": "Cu(g)", "its_unpaired_electrons_in_r²SCAN+rVV10": 1, "energy_eV": {"r²SCAN+rVV10": 4.75, "RPBE": 3.4, "rev-vdW-DF2": 4.09}, "methods_on_the_sign": "they agree", "bonds_cut": {"Cu–Cu": 9, "Cu–I": 1}, "atoms_tried": 1, "largest_move_of_the_rest_Å": 0.47}, {"leaves_as": "CuI(g)", "its_unpaired_electrons_in_r²SCAN+rVV10": 0, "energy_eV": {"r²SCAN+rVV10": 4.93, "RPBE": 2.84, "rev-vdW-DF2": 4.12}, "methods_on_the_sign": "they agree", "bonds_cut": {"Cu–Cu": 9, "Cu–I": 2}, "its_ligands": "It had 1 of its 1 ligand already.", "atoms_tried": 2, "largest_move_of_the_rest_Å": 0.21}, {"leaves_as": "CuI₂(g)", "its_unpaired_electrons_in_r²SCAN+rVV10": 1, "energy_eV": {"r²SCAN+rVV10": 5.65, "RPBE": 2.99, "rev-vdW-DF2": 4.74}, "methods_on_the_sign": "they agree", "bonds_cut": {"Cu–Cu": 9, "Cu–I": 5}, "its_ligands": "It had 1 of its 2 ligands, and took 1 from other atoms.", "atoms_tried": 2, "largest_move_of_the_rest_Å": 0.19, "with_the_rest_in_its_lowest_known_form": {"about": "Another calculation reached a lower structure of the remaining atoms, by taking Cu off the surface with added I (1 in the cell). Getting there from this one may take several hops, which weren't calculated.", "energy_eV": {"r²SCAN+rVV10": 5.35, "RPBE": 2.8, "rev-vdW-DF2": 4.45}}}], "from_the_starting_surface": [{"leaves_as": "Cu(g)", "its_unpaired_electrons_in_r²SCAN+rVV10": 1, "energy_eV": {"r²SCAN+rVV10": 5.08, "RPBE": 3.77, "rev-vdW-DF2": 4.41}, "methods_on_the_sign": "they agree", "bonds_cut": {"Cu–Cu": 9}, "atoms_tried": 1, "largest_move_of_the_rest_Å": 0.04}]}, "the_modified_layer": {"about": "All in r²SCAN+rVV10, as means over each group. For the surface's own atoms, two numbers are the values before and after the modification. Bonds are judged by distance. A back bond joins two of the starting surface's atoms, other than H and terminal groups, and counts as broken once it's 25% longer or another atom has gone into it. ICOHP (more negative for a stronger covalent bond, and not a bond energy) and the bond order ICOBI come from our DFT code's own, still provisional projection, and compare only between bonds of the same elements. Bader's charges are left out where their basins are in doubt. Löwdin's depend on the projection, and show only trends.", "added_atoms": [{"atoms": "3 I, bonded to 3 Cu, in an hcp hollow", "height_over_those_Å": 2.2, "Bader_charge_e": -0.3, "Löwdin_charge_e": -0.32, "I–Cu": {"length_Å": 2.649, "ICOHP_eV": -1.15, "ICOBI": 0.19}}], "lowest_and_highest_added_atom_over_the_starting_top_Å": [2.21, 2.22], "mean_distance_to_the_nearest_like_added_atom_Å": {"I": 4.36}, "the_surface's_atoms": [{"atoms": "9 Cu, bonded to 1 I of the added atoms", "rise_Å": 0.01, "Bader_charge_e": [-0.03, 0.07], "change_of_Löwdin_charge_e": 0.12, "back_bonds_an_atom": {"before": 9.0, "kept": 9.0}, "kept_back_bonds": {"to": "Cu", "length_Å": [2.513, 2.519], "ICOHP_eV": [-0.86, -0.83], "ICOBI": [0.123, 0.113]}}], "broken_back_bonds_in_the_cell": 0}, "levels_eV": {"work_function_before_and_after": {"r²SCAN+rVV10": [4.95, 4.7], "RPBE": [4.66, 4.46], "rev-vdW-DF2": [5.06, 4.77]}, "its_change": {"r²SCAN+rVV10": -0.25, "RPBE": -0.2, "rev-vdW-DF2": -0.29}}, "other_structures": {"others_that_r²SCAN+rVV10_relaxed_to_within_0.01_to_0.2_eV_a_cell": 5, "some_with_other_sites_or_bonds (which needn't be the next lowest)": [{"r²SCAN+rVV10_energy_above_this_one_eV_a_cell": 0.02, "added_atoms": "3 I bonded to 3 Cu, in an fcc hollow. Broken bonds of the surface's own: 0."}, {"r²SCAN+rVV10_energy_above_this_one_eV_a_cell": 0.17, "added_atoms": "3 I bonded to 3 Cu. Broken bonds of the surface's own: 12. New ones: 12."}]}, "structure": {"about": "Relaxed in r²SCAN+rVV10, in Cartesian Å, and without its 36 deepest atoms.", "cell": [[8.721, 0.0, 0.0], [-4.36, 7.553, 0.0], [0.0, 0.0, 28.0]], "added": ["I 2.93 7.50 12.41", "I 0.67 3.77 12.41", "I 2.93 0.04 12.41"], "others": ["Cu 7.98 1.27 10.21", "Cu 1.47 5.03 10.21", "Cu 5.80 0.01 10.21", "Cu 1.47 2.51 10.21", "Cu -0.74 6.27 10.21", "Cu -2.92 7.53 10.21", "Cu 3.65 6.26 10.20", "Cu -0.76 3.77 10.20", "Cu 3.65 1.28 10.20", "Cu 3.66 3.77 10.15", "Cu 5.80 2.54 10.15", "Cu 5.80 5.01 10.15", "Cu 0.72 1.25 8.19", "Cu 0.72 6.29 8.19", "Cu -1.44 2.51 8.16", "Cu 5.08 1.24 8.16", "Cu 2.89 5.04 8.16", "Cu 2.89 2.50 8.16", "Cu 5.08 6.30 8.16", "Cu -1.44 5.03 8.16", "Cu 7.26 0.00 8.15", "Cu 0.73 3.77 8.15", "Cu -1.46 7.54 8.15", "Cu 5.08 3.77 8.13"]}, "run_times": ["r²SCAN+rVV10 relaxation of the starting surface in our DFT code, with other functionals' single points (60 atoms): 831 s on 16 vCPUs (AMD EPYC).", "r²SCAN+rVV10 relaxations of a gas in our DFT code, with other functionals' single points, 7 runs (1 to 3 atoms): 29 to 1,173 s each on 8 vCPUs (AMD EPYC).", "relaxations with the treatment undone, on the learned potential PET-MAD-S (1.6): 21 s on 32 vCPUs (Intel Xeon 6975P-C).", "r²SCAN+rVV10 relaxations of the surfaces that products leave behind, in our DFT code, with other functionals' single points, 2 runs (59 to 62 atoms): 465 to 2,313 s each on 32 vCPUs (AMD EPYC).", "basin hopping on the learned potentials PET-MAD-XS and PET-MAD-S (1.6), 2 runs (63 atoms): 823 to 887 s each on 16 vCPUs (AMD EPYC).", "r²SCAN+rVV10 relaxations of a coverage's candidates in our DFT code, with other functionals' single points (63 atoms): 2,036 s on 32 vCPUs (AMD EPYC).", "relaxations with a learned potential, and not DFT (63 atoms): 1 s on one shared H100."]}